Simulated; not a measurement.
{"formula": "Cu2CdGeSe2S2", "space_group": "C2", "property": "Seebeck coefficient against doping and temperature", "of": {"carriers": "electrons"}, "method": {"name": "Boltzmann equation at a constant relaxation time, on r²SCAN's bands with spin–orbit coupling", "program": "The DFT code and BoltzTraP2 26.3.1", "known_error": "In our tests on 18 doped crystals with gaps under 1 eV in r²SCAN, it missed 76 measured coefficients by 24 μV/K in the median, and nine in ten by under 100."}, "notes": ["BoltzTraP2 interpolated the bands from 419 k-points that symmetry leaves distinct, and misses further points near the edges by about 4 meV.", "The undoped values hang on the gap, and the coefficient above all on the assumption that electrons and holes have the same relaxation time. At 300 K they hold only for a perfect crystal, since a real one's defects can outnumber so few carriers.", "Each mass is that of one parabolic band with as many electrons and the same conductivity or Seebeck coefficient. Those are of the electrons alone, and count the undoped crystal's own among them.", "The values without an axis are for grains of all orientations side by side. In so low a symmetry the axes are the conductivity's principal ones, which are found anew at each doping and temperature.", "While one sign of carrier conducts, the coefficient depends on how the relaxation time changes with energy, and not on its length. The second set of values has scattering in proportion to the density of states, which in doped crystals missed measurements by more, nearly always falling short, and sometimes had the wrong sign.", "Doping only moves the Fermi level in the static crystal's bands, which is crude at 10²¹ per cm³. Phonon drag and polarons are left out, and whether the crystal can be so doped or so heated isn't calculated.", "The remaining notes are on the crystal's structure and ground state.", "r²SCAN puts Cu's and Ag's filled d levels too high, so such a compound's gap is typically 0.6 to 1.1 eV too narrow, and can close."], "caution": "Some of these results are doubtful; see the notes after them.", "values": {"net_doping_per_cm3": [1e+18, 1e+19, 1e+20, 1e+21], "seebeck_coefficient_microvolt_per_K": {"300 K": [-200, -70, -30, null], "600 K": [-280, -134, -68, null], "900 K": [-183, -183, -107, null]}, "seebeck_coefficient_with_scattering_by_density_of_states_microvolt_per_K": {"300 K": [-141, -26, 20, null], "600 K": [-220, -65, 22, null], "900 K": [-190, -103, 11, null]}, "seebeck_coefficient_by_axis_microvolt_per_K": {"best conducting": {"300 K": [-199, -69, -29, null], "600 K": [-280, -132, -62, null], "900 K": [-189, -180, -96, null]}, "second": {"300 K": [-200, -71, -31, null], "600 K": [-280, -134, -71, null], "900 K": [-174, -184, -112, null]}, "third": {"300 K": [-201, -71, -31, null], "600 K": [-282, -135, -72, null], "900 K": [-183, -185, -114, null]}}, "conductivity_over_relaxation_time_1e18_per_ohm_m_s": {"300 K": [0.25, 2.0, 10, null], "600 K": [0.23, 1.8, 10, null], "900 K": [0.58, 1.6, 9.2, null]}, "conductivity_over_relaxation_time_by_axis_1e18_per_ohm_m_s": {"best conducting": {"300 K": [0.29, 2.2, 11, null], "600 K": [0.26, 2.0, 11, null], "900 K": [0.64, 1.8, 9.7, null]}, "second": {"300 K": [0.24, 1.9, 10, null], "600 K": [0.22, 1.7, 9.7, null], "900 K": [0.56, 1.5, 9.0, null]}, "third": {"300 K": [0.23, 1.8, 9.8, null], "600 K": [0.21, 1.7, 9.5, null], "900 K": [0.54, 1.5, 8.8, null]}}, "undoped_seebeck_coefficient_microvolt_per_K": {"300 K": -540, "600 K": -250, "900 K": -160}, "undoped_seebeck_coefficient_with_scattering_by_density_of_states_microvolt_per_K": {"300 K": -701, "600 K": -326, "900 K": -204}, "undoped_seebeck_coefficient_by_axis_microvolt_per_K": {"best conducting": {"300 K": -503, "600 K": -251, "900 K": -169}, "second": {"300 K": -529, "600 K": -239, "900 K": -148}, "third": {"300 K": -599, "600 K": -261, "900 K": -162}}, "undoped_conductivity_over_relaxation_time_1e18_per_ohm_m_s": {"300 K": 0.00034, "600 K": 0.071, "900 K": 0.51}, "undoped_conductivity_over_relaxation_time_by_axis_1e18_per_ohm_m_s": {"best conducting": {"300 K": 0.0004, "600 K": 0.08, "900 K": 0.56}, "second": {"300 K": 0.00033, "600 K": 0.068, "900 K": 0.5}, "third": {"300 K": 0.00031, "600 K": 0.065, "900 K": 0.48}}, "undoped_carriers_of_each_sign_per_cm3": {"300 K": 1100000000000000.0, "600 K": 2.9e+17, "900 K": 2.6e+18}, "fermi_level_above_the_conduction_band_bottom_eV": {"300 K": [0.02, 0.14, 0.45, null], "600 K": [-0.04, 0.12, 0.42, null], "900 K": [-0.04, 0.08, 0.38, null]}, "conductivity_mass_in_electron_masses": {"300 K": [0.11, 0.14, 0.27, null], "600 K": [0.13, 0.16, 0.28, null], "900 K": [0.17, 0.18, 0.31, null]}, "seebeck_mass_in_electron_masses": {"300 K": [0.096, 0.11, 0.22, null], "600 K": [0.11, 0.12, 0.25, null], "900 K": [0.13, 0.14, 0.28, null]}, "highest_power_factor_over_relaxation_time_1e10_W_per_m_K2_s": {"300 K": 1.6, "600 K": 7.0, "900 K": 15}, "doping_at_that_power_factor_per_cm3": {"300 K": 1e+20, "600 K": 2e+20, "900 K": 2e+20}, "seebeck_coefficient_at_that_power_factor_microvolt_per_K": {"300 K": -36, "600 K": -71, "900 K": -99}, "with_a_coefficient_of_at_least_100_microvolt_per_K": {"highest_power_factor_over_relaxation_time_1e10_W_per_m_K2_s": {"300 K": 1.1, "600 K": 3.2, "900 K": 15}, "doping_at_that_power_factor_per_cm3": {"300 K": 3e+18, "600 K": 1e+19, "900 K": 2e+20}, "seebeck_coefficient_at_that_power_factor_microvolt_per_K": {"300 K": -132, "600 K": -121, "900 K": -100}}, "gap_of_these_bands_eV": 0.43}, "structure": {"cell": {"a": 12.092, "b": 5.626, "c": 5.64, "beta": 117.02}, "sites": [["Cu", "4c", 0.2505, 0, 0.2798], ["Cd", "2a", 0, 0.4955, 0], ["Ge", "2b", 0, 0.015, 0.5], ["Se", "4c", 0.1381, 0.7775, 0.8663], ["S", "4c", 0.1313, 0.2344, 0.4021]], "relaxed_in": "r²SCAN", "starting_structure": "a calculated one from the Open Quantum Materials Database"}, "ground_state": {"method": "r²SCAN", "program": "dft", "energy_above_hull_meV_per_atom": 12, "magnetic_order": "none"}, "notes_on_the_results": {"notes": ["The undoped crystal's own electrons and holes change the coefficient by 10 μV/K or more up to 10¹⁸ per cm³ at 600 K and up to 10¹⁹ at 900 K, and the second set's often at heavier doping and lower temperature too. Those values hang on the gap, and on giving electrons and holes the same relaxation time. r²SCAN usually makes a gap too narrow. HSE06 gives these bands a gap of 1.18 eV.", "The bands have a gap of 0.43 eV, against a gap of 0.44 eV without spin–orbit coupling.", "Within 0.3 eV of their bottom, the conduction bands have minima at Γ (one valley).", "A null Seebeck coefficient at one doping is where the Fermi level would lie over 0.5 eV beyond the gap, which wasn't calculated.", "The highest power factor is sought among the dopings of 10¹⁷ to 10²¹ per cm³ that give the coefficient the carriers' own sign, and leave the Fermi level within 0.5 eV of the gap. At 300, 600 and 900 K it is still rising at one of those limits. At 300, 600 and 900 K its coefficient is under 100 μV/K in size, so the carriers' own conduction of heat would leave a poor thermoelectric."]}, "run_times": {"this_property": ["r²SCAN+SOC single point with band energies, 4 runs (8 atoms, 120 k-points): from 24 s (bands at 24 k-points) to 71 s (bands at 177 k-points) on 16 vCPUs (AMD EPYC), summing to 3.1 min.", "BoltzTraP2, band interpolation and Boltzmann transport (8 atoms, 12 bands, 419 irreducible k-points): 42 s on 4 vCPUs (AMD EPYC).", "BoltzTraP2, band interpolation and search for valleys (8 atoms, 12 bands, 419 irreducible k-points): 31 s on 4 vCPUs (AMD EPYC).", "Together these used 54 vCPU-minutes."]}}